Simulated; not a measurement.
{"formula": "ScCuAgIn", "space_group": "F-43m", "property": "relaxed structure and formation energy", "method": {"name": "r²SCAN", "program": "dft", "known_error": "On alloys and other crystals with few anions or none in our tests, it missed measured formation enthalpies by 0.05 eV per atom and volumes by 1.5% on average. Its competing phases and elements may have used any of our builds. Put on one zero, their energies agreed within 0.13 meV per atom in nine of ten, but about one magnetic run in fifty ended in another state."}, "notes": ["A learned potential took the relaxation's first steps, and DFT finished it. No distortion of lower symmetry was looked for, except any that an order of spins or orbitals brings, so the crystal may be unstable against one.", "The hull is built from a list of measured and predicted phases of these elements, in the same method. Most of those were relaxed by a learned potential and then loosely by DFT, which in a few left the potential's cell as it was.", "In our tests the cohesive energies of 22 transition metals missed by 0.4 eV per atom on average, and a compound carries its elements' errors in proportion.", "The states at the Fermi level are averaged over about 0.1 eV.", "The formation energy is relative to hcp Sc (ferromagnetic in r²SCAN, unlike the real metal; the moments lower that metal by about 40 meV per Sc atom), fcc Cu, fcc Ag and tetragonal In.", "Our list of phases has no other structure of this formula, so none was compared."], "values": {"formation_energy_eV_per_atom": -0.315, "energy_above_hull_meV_per_atom": 36, "cohesive_energy_eV_per_atom": 3.61, "band_gap_eV": 0.0, "states_at_fermi_level_per_eV_per_atom": 0.37, "unenhanced_sommerfeld_coefficient_mJ_per_K2_per_mol_of_atoms": 0.87, "density_g_per_cm3": 7.77, "volume_Å3_per_atom": 17.69, "magnetic_order": "none", "dimensions_of_bonding": 3, "is_polar": false, "nearest_neighbours_Å": {"Ag–In": 2.84, "Cu–In": 2.84, "Sc–Cu": 2.84}, "neighbours": {"Sc": "4 Cu at 2.84 Å, 4 Ag at 2.84 Å and 6 In at 3.28 Å", "Cu": "4 Sc at 2.84 Å, 4 In at 2.84 Å and 6 Ag at 3.28 Å", "Ag": "4 In at 2.84 Å, 4 Sc at 2.84 Å and 6 Cu at 3.28 Å", "In": "4 Cu at 2.84 Å, 4 Ag at 2.84 Å and 6 Sc at 3.28 Å"}, "lowest_mixture_of_other_formulas": [{"formula": "ScAg2In", "space_group": "Fm-3m", "share_of_atoms": 0.5, "formation_energy_eV_per_atom": -0.337, "structure_is_from": "the Materials Project"}, {"formula": "ScCuIn", "space_group": "P-62m", "share_of_atoms": 0.25, "formation_energy_eV_per_atom": -0.431, "structure_is_by_analogy": true}, {"formula": "ScCu4In", "space_group": "F-43m", "share_of_atoms": 0.25, "formation_energy_eV_per_atom": -0.3, "structure_is_from": "the Materials Project"}], "energy_above_that_mixture_meV_per_atom": 36}, "structure": {"cell": {"a": 6.566}, "sites": [["Sc", "4a", 0, 0, 0], ["Cu", "4c", 0.25, 0.25, 0.25], ["Ag", "4d", 0.75, 0.75, 0.75], ["In", "4b", 0.5, 0.5, 0.5]], "relaxed_in": "r²SCAN", "before_relaxation": {"source": "a calculated one from the Open Quantum Materials Database", "space_group": "F-43m", "cell": {"a": 6.622}, "sites": [["Sc", "4a", 0, 0, 0], ["Cu", "4c", 0.25, 0.25, 0.25], ["Ag", "4d", 0.75, 0.75, 0.75], ["In", "4b", 0.5, 0.5, 0.5]]}}, "notes_on_the_results": {"notes": ["No lower state came from starting with parallel or opposed spins."]}, "run_times": {"relaxation_and_ground_state": ["The learned potential PET-MAD, first guess at the structure, which DFT may not use (4 atoms): 10 s on 4 vCPUs (Intel Xeon).", "r²SCAN single point, 8 runs: from 4 s (4 atoms, 432 k-points, light settings) to 15 s (8 atoms, 256 k-points, spin-polarised, light settings) on 4 vCPUs (AMD EPYC), summing to 61 s.", "r²SCAN relaxation, 2 runs (4 atoms, 4 steps): 6 s (8×8×8 k-mesh) and 17 s (14×14×14 k-mesh) on 4 vCPUs (AMD EPYC).", "r²SCAN single point with band energies (4 atoms, 9×9×9 k-mesh, bands at 108 k-points): 8 s on 4 vCPUs (AMD EPYC).", "Together these used 6.8 vCPU-minutes."]}}